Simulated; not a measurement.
{"formula": "AgHg2AlS4", "space_group": "I-42m", "property": "surface energy and band edges", "of": {"face": "(0 0 1)", "termination": "half a plane of Hg, with 2 S at 1.51 Å beneath it as cut"}, "method": {"name": "r²SCAN on a slab, with HSE06 for the band edges that are marked so", "program": "dft", "known_error": "In our tests on ten faces, ionisation energies were on average 0.4 eV off in HSE06 and 0.8 in r²SCAN, and up to 1.1 and 1.7 too low (MgO), and seven faces' affinities 0.3 and 0.4 eV off on average, and up to 0.9 and 1.2; the surface energy is untested."}, "notes": ["The cut leaves half of one plane on each side, and a face that ends in a whole plane can have very different values.", "The cut breaks 11.7 Hg–S (2.56 Å) bonds per nm², for the two new faces together.", "The slab is bare and stoichiometric. A learned potential (PET-OMat) chose its cut and starting positions, from which r²SCAN relaxed it, with its middle held. A reconstruction may have been missed.", "The values leave out spin–orbit coupling.", "The remaining notes are on the crystal's structure and ground state.", "r²SCAN puts Cu's and Ag's filled d levels too high, so such a compound's gap is typically 0.6 to 1.1 eV too narrow, and can close."], "caution": "Some of these results are doubtful; see the notes after them.", "structure": {"cell": {"a": 5.837, "c": 11.056}, "sites": [["Ag", "2a", 0, 0, 0], ["Hg", "4d", 0, 0.5, 0.25], ["Al", "2b", 0, 0, 0.5], ["S", "8i", 0.2283, 0.2283, 0.3865]], "relaxed_in": "r²SCAN", "starting_structure": "a calculated one, made by putting other elements into a structure from the Materials Project or the Crystallography Open Database and relaxing it with the learned potential PET-OMat", "slab": {"atoms": 32, "thickness_A": 22.1, "surface_cell": {"a": 5.84, "b": 5.84, "gamma": 90.0}}}, "values": {"surface_energy_J_per_m2": 0.19, "ionisation_energy_eV": 5.72, "electron_affinity_eV": 4.85, "ionisation_energy_hse06_eV": 6.18, "electron_affinity_hse06_eV": 4.61, "gap_at_face_eV": 0.87, "tensile_surface_stress_averaged_over_directions_N_per_m": 0.1, "outer_atoms_move_out_from_slab_middle_A": {"Hg": -1.2}}, "ground_state": {"method": "r²SCAN", "program": "dft", "energy_above_hull_meV_per_atom": 22, "magnetic_order": "none"}, "notes_on_the_results": {"notes": ["Relaxing moves Hg atoms by up to 1.2 Å, so the values are of a face that has rearranged, and may no longer end as it was cut."]}, "run_times": {"this_property": ["The learned potential PET-OMat, first guess at the structure, which DFT may not use (8 atoms): 7 s on 4 vCPUs (Intel Xeon).", "The learned potential PET-OMat, screening and relaxations of candidate slabs, 3 runs (at most 128 atoms): from 44 s (1 face) to 3.5 min (13 faces) on 16 vCPUs (Intel Xeon), summing to 5.5 min.", "r²SCAN relaxation in a fixed cell, 6 runs (cell with vacuum): from 24 s (32 atoms, 16 k-points, 2 steps) to 89 s (64 atoms, 8 k-points, 5 steps) on 16 vCPUs (AMD EPYC), summing to 4.8 min.", "r²SCAN single point, 6 runs: from 16 s (8 atoms, 180 k-points) to 40 s (16 atoms, 105 k-points) on 4 vCPUs (AMD EPYC), summing to 2.9 min.", "r²SCAN single point, 6 runs (cell with vacuum): from 18 s (32 atoms, 25 k-points) to 79 s (64 atoms, 15 k-points) on 16 vCPUs (AMD EPYC), summing to 3.6 min.", "r²SCAN single point with band energies, 3 runs (cell with vacuum): from 44 s (32 atoms, 25 k-points, bands at 28 k-points) to 2.9 min (64 atoms, 15 k-points, bands at 18 k-points) on 16 vCPUs (AMD EPYC), summing to 4.9 min.", "r²SCAN single point with band energies, 2 runs (8 atoms, bands at 1 k-point): 8 s (75 k-points) and 10 s (5×5×5 k-mesh) on 4 vCPUs (AMD EPYC).", "HSE06 single point with band energies (8 atoms, 75 k-points, bands at 2 k-points): 27 s on 16 vCPUs (AMD EPYC).", "HSE06 single point, 3 runs (cell with vacuum): from 3.1 min (24 atoms, 9 k-points) to 2.8 h (48 atoms, 6 k-points) on 16 vCPUs (AMD EPYC), summing to 3.1 h.", "Together these used 55 vCPU-hours.", "These runs were for 3 cuts of its faces together."]}}